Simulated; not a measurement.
{"material": "amorphous Lu₀.₆Hf₀.₄O₁.₇ on GaN", "family": "amorphous insulators on GaN and silicon carbide", "design": {"channel": "GaN", "host": "Lu", "guest": "Hf", "share": 0.4, "nitrogen": 0}, "what": "one cell of amorphous Lu₀.₆Hf₀.₄O₁.₇", "formula": "Hf15Lu22O63", "method": "Quenched from the melt with the learned potential PET-MAD, which also gave the vibrations, and relaxed with its cell in r²SCAN (our DFT code). The gap with vibrations is from one snapshot, so its difference from the gap at rest is noisy. A gap is at Γ. It passes over one filled level for every 20 anions, and up to as many empty ones that are spread over fewer than ten atoms. The optical permittivity is from r²SCAN in VASP.", "check_against_measurements": {"summary": "Barriers for holes were compared with 18 photoemission values from three groups, mostly of simple oxides on GaN. A change of insulator within one group's values was 0.63 eV off, against 1.03 eV for predicting no change, but among the metal oxides alone it was hardly better than predicting no change. Barriers for electrons failed the same check (1.6 eV off, no better than no change), and oxynitrides, the interface's own dipole and the other properties are unchecked.", "properties": {"barrier for holes": {"bar": "missed, with an error in a change of 0.63 eV, where 0.5 was allowed and predicting no change gives 1.03", "least_change_taken_as_resolved": "0.65 eV"}}, "failed": {"barrier for electrons": "an error in a change of 1.63 eV, against a bar of 0.50 and 1.60 for predicting no change"}}, "known_limit": "Against 12 measured cases on GaN and SiC, ten of this method's conduction edges were within about 0.8 eV, as often high as low. MgO's was about 3 eV too low, and that of an oxide of Al and Ti 1.5 eV too high. So a change in the barrier for electrons between insulators was no better than predicting none.", "caveats": ["By our own rule, a cell is partly crystallised if its cations' strongest Bragg peak is over half a perfect crystal's. Glassy ones have 0.15 to 0.4 of it, and some lie between.", "The hybrid's gaps of these glasses can miss those of real films by about 2 eV either way. Silica's is 9.9 eV against a measured 8.9 (Afanas'ev and Stesmans, 2000), and MgO's barriers on GaN are 2.3 eV for holes and 0.1 for electrons, against a measured 1.2 and 2.8 (Supardan and colleagues, 2019)."], "quench_ps": 14.7, "partly_crystallised": true, "density_g_cm3": 9.633, "optical_permittivity_zz": 3.978, "gap_ev": {"r2scan": 4.172, "hse06": 5.304, "dielectric_dependent_pbe0": 6.056, "dielectric_dependent_pbe0_with_vibrations": 5.908}, "cations": {"Hf": {"anions_around": 6.667, "median_bond_angstrom": 2.136}, "Lu": {"anions_around": 6.455, "median_bond_angstrom": 2.218}}, "largest_force_left_ev_angstrom": 0.367, "structure_from_learned_potential": {"lattice_angstrom": [[11.049, 0.0, 0.0], [0.0, 11.049, 0.0], [0.0, 0.0, 11.049]], "sites_fractional": [["Lu", 0.4835, 0.183, 0.612], ["Lu", 0.0214, 0.8771, 0.8488], ["O", 0.8519, 0.301, 0.8494], ["Hf", 0.7001, 0.8601, 0.2837], ["Hf", 0.978, 0.4399, 0.9045], ["O", 0.0895, 0.2935, 0.8099], ["Lu", 0.7601, 0.1938, 0.4644], ["Hf", 0.5622, 0.7964, 0.0098], ["O", 0.0746, 0.5587, 0.0391], ["O", 0.4644, 0.7232, 0.6284], ["Lu", 0.2473, 0.8799, 0.1219], ["O", 0.8848, 0.3327, 0.5092], ["O", 0.7415, 0.1703, 0.1047], ["Hf", 0.2803, 0.4958, 0.4788], ["O", 0.6688, 0.0402, 0.3335], ["O", 0.9912, 0.0803, 0.1194], ["O", 0.3171, 0.8123, 0.2976], ["Lu", 0.8738, 0.4985, 0.3922], ["O", 0.0577, 0.7644, 0.6996], ["O", 0.9522, 0.6437, 0.5148], ["Hf", 0.17, 0.7699, 0.3983], ["Lu", 0.2442, 0.6224, 0.9618], ["O", 0.8993, 0.9532, 0.6995], ["O", 0.7536, 0.3696, 0.2679], ["O", 0.5498, 0.1547, 0.7843], ["O", 0.6313, 0.5501, 0.6847], ["O", 0.1987, 0.5927, 0.3328], ["O", 0.8761, 0.8253, 0.9598], ["Lu", 0.2959, 0.8049, 0.6746], ["O", 0.5439, 0.7927, 0.3697], ["Lu", 0.822, 0.9961, 0.0462], ["O", 0.3755, 0.4592, 0.8832], ["Hf", 0.582, 0.124, 0.191], ["O", 0.2946, 0.2328, 0.6329], ["Hf", 0.2572, 0.3783, 0.765], ["Lu", 0.6785, 0.9723, 0.7319], ["Lu", 0.8971, 0.2593, 0.1948], ["Lu", 0.0594, 0.2662, 0.4637], ["O", 0.0414, 0.1416, 0.6162], ["Hf", 0.3033, 0.2009, 0.2674], ["O", 0.1327, 0.4266, 0.5809], ["O", 0.5093, 0.1797, 0.0281], ["Lu", 0.4145, 0.6444, 0.2446], ["Lu", 0.1335, 0.1823, 0.0031], ["Hf", 0.9053, 0.8219, 0.5731], ["Lu", 0.6312, 0.6898, 0.5346], ["O", 0.2588, 0.3353, 0.3815], ["O", 0.4379, 0.5458, 0.4123], ["O", 0.783, 0.068, 0.871], ["O", 0.7481, 0.7741, 0.6805], ["O", 0.9162, 0.138, 0.3555], ["O", 0.666, 0.7259, 0.1486], ["O", 0.6959, 0.5558, 0.421], ["O", 0.629, 0.405, 0.9944], ["O", 0.1378, 0.7938, 0.9865], ["O", 0.8461, 0.5533, 0.9728], ["O", 0.3439, 0.703, 0.8253], ["Lu", 0.415, 0.0656, 0.906], ["Hf", 0.1828, 0.1241, 0.7282], ["O", 0.4193, 0.0515, 0.2877], ["O", 0.9166, 0.5282, 0.7464], ["Lu", 0.5781, 0.4185, 0.3607], ["O", 0.2734, 0.8927, 0.5015], ["O", 0.0931, 0.8286, 0.2312], ["O", 0.1585, 0.1023, 0.32], ["O", 0.2786, 0.9779, 0.7653], ["Lu", 0.6742, 0.2391, 0.9194], ["O", 0.015, 0.3737, 0.3066], ["O", 0.5524, 0.9189, 0.8765], ["O", 0.5113, 0.9996, 0.5644], ["O", 0.8865, 0.5959, 0.2244], ["O", 0.2118, 0.6601, 0.5532], ["O", 0.1444, 0.5219, 0.8152], ["O", 0.6248, 0.9511, 0.1165], ["O", 0.3673, 0.4728, 0.6466], ["O", 0.7576, 0.1309, 0.6402], ["O", 0.2753, 0.0511, 0.0555], ["O", 0.5402, 0.5104, 0.1906], ["Hf", 0.9043, 0.1543, 0.7485], ["Lu", 0.1418, 0.4547, 0.1867], ["O", 0.2873, 0.2129, 0.8649], ["O", 0.3136, 0.5336, 0.1195], ["O", 0.3988, 0.7683, 0.0726], ["O", 0.0487, 0.0688, 0.8571], ["Hf", 0.4307, 0.9255, 0.418], ["O", 0.0114, 0.3311, 0.0556], ["Lu", 0.758, 0.6223, 0.807], ["Hf", 0.0076, 0.9952, 0.2909], ["Lu", 0.9655, 0.7135, 0.1001], ["Hf", 0.0575, 0.5821, 0.6515], ["O", 0.2496, 0.2942, 0.1254], ["O", 0.4797, 0.2742, 0.2418], ["O", 0.027, 0.8878, 0.448], ["O", 0.7716, 0.8253, 0.4487], ["Hf", 0.4709, 0.5868, 0.7597], ["O", 0.5886, 0.6548, 0.902], ["O", 0.5857, 0.2723, 0.485], ["Lu", 0.7218, 0.5287, 0.1248], ["Lu", 0.4496, 0.3882, 0.0653], ["O", 0.8647, 0.8941, 0.2127]]}, "structure_after_r2scan": {"lattice_angstrom": [[10.994, -0.401, -0.323], [-0.401, 10.738, -0.324], [-0.323, -0.324, 11.037]], "sites_fractional": [["Lu", 0.4625, 0.2151, 0.6102], ["Lu", 0.0578, 0.8785, 0.8552], ["O", 0.8519, 0.2962, 0.8511], ["Hf", 0.6958, 0.8786, 0.2772], ["Hf", 0.9779, 0.4398, 0.9191], ["O", 0.0886, 0.2746, 0.8578], ["Lu", 0.7702, 0.2212, 0.4757], ["Hf", 0.5284, 0.8108, 0.9917], ["O", 0.0813, 0.5561, 0.0636], ["O", 0.4342, 0.6536, 0.6198], ["Lu", 0.2469, 0.9046, 0.1505], ["O", 0.9165, 0.4013, 0.5278], ["O", 0.7395, 0.181, 0.0809], ["Hf", 0.3087, 0.5253, 0.5195], ["O", 0.6704, 0.0571, 0.3264], ["O", 0.9699, 0.0848, 0.1452], ["O", 0.314, 0.8046, 0.3197], ["Lu", 0.88, 0.5343, 0.3751], ["O", 0.9772, 0.7349, 0.716], ["O", 0.9842, 0.6794, 0.4868], ["Hf", 0.1666, 0.7643, 0.4248], ["Lu", 0.246, 0.6202, 0.9783], ["O", 0.0012, 0.977, 0.6859], ["O", 0.7265, 0.3042, 0.2932], ["O", 0.5494, 0.1601, 0.772], ["O", 0.6412, 0.5704, 0.7024], ["O", 0.2018, 0.5865, 0.3746], ["O", 0.8874, 0.8149, 0.9417], ["Lu", 0.3429, 0.79, 0.7117], ["O", 0.5568, 0.8152, 0.3913], ["Lu", 0.8284, 0.9929, 0.0188], ["O", 0.3328, 0.4193, 0.8994], ["Hf", 0.5929, 0.1437, 0.1841], ["O", 0.317, 0.1168, 0.4786], ["Hf", 0.2219, 0.3475, 0.7585], ["Lu", 0.6541, 0.9935, 0.7032], ["Lu", 0.8907, 0.2543, 0.2047], ["Lu", 0.065, 0.2991, 0.4674], ["O", 0.0823, 0.1912, 0.6281], ["Hf", 0.3062, 0.1909, 0.3032], ["O", 0.1603, 0.4319, 0.6038], ["O", 0.5001, 0.1888, 0.0191], ["Lu", 0.4443, 0.6627, 0.2477], ["Lu", 0.1115, 0.1702, 0.0344], ["Hf", 0.9145, 0.8427, 0.5705], ["Lu", 0.6069, 0.6742, 0.5406], ["O", 0.2536, 0.3454, 0.3982], ["O", 0.4533, 0.5502, 0.4108], ["O", 0.7656, 0.064, 0.8523], ["O", 0.7448, 0.8157, 0.6437], ["O", 0.9351, 0.1516, 0.377], ["O", 0.6079, 0.7358, 0.1598], ["O", 0.7083, 0.5663, 0.4326], ["O", 0.5831, 0.4292, 0.9293], ["O", 0.1405, 0.788, 0.0034], ["O", 0.8508, 0.559, 0.9713], ["O", 0.3963, 0.6715, 0.8607], ["Lu", 0.3872, 0.0752, 0.8773], ["Hf", 0.1814, 0.037, 0.6169], ["O", 0.4159, 0.0331, 0.2587], ["O", 0.9014, 0.5086, 0.7539], ["Lu", 0.5823, 0.4149, 0.3611], ["O", 0.2951, 0.8854, 0.5388], ["O", 0.0781, 0.8132, 0.2572], ["O", 0.1664, 0.0595, 0.2662], ["O", 0.2293, 0.9392, 0.764], ["Lu", 0.6706, 0.2468, 0.9094], ["O", 0.0029, 0.3993, 0.3093], ["O", 0.4922, 0.9107, 0.8372], ["O", 0.5256, 0.0234, 0.5612], ["O", 0.8429, 0.6109, 0.2082], ["O", 0.1997, 0.669, 0.6024], ["O", 0.1264, 0.5216, 0.8186], ["O", 0.6219, 0.9599, 0.0941], ["O", 0.3939, 0.4116, 0.6647], ["O", 0.7991, 0.1127, 0.6272], ["O", 0.2547, 0.042, 0.0106], ["O", 0.5535, 0.4925, 0.1826], ["Hf", 0.9291, 0.1499, 0.7688], ["Lu", 0.1563, 0.4509, 0.2094], ["O", 0.2998, 0.1752, 0.732], ["O", 0.3205, 0.5366, 0.1348], ["O", 0.3806, 0.7803, 0.0827], ["O", 0.991, 0.0521, 0.9105], ["Hf", 0.4247, 0.9474, 0.4196], ["O", 0.0009, 0.3295, 0.0707], ["Lu", 0.8005, 0.6628, 0.8093], ["Hf", 0.9869, 0.9797, 0.3016], ["Lu", 0.9656, 0.7123, 0.0967], ["Hf", 0.0284, 0.5591, 0.6484], ["O", 0.2489, 0.2852, 0.1504], ["O", 0.4718, 0.2665, 0.2517], ["O", 0.0724, 0.9297, 0.4757], ["O", 0.8368, 0.8872, 0.4085], ["Hf", 0.5005, 0.5306, 0.7994], ["O", 0.6328, 0.6841, 0.9228], ["O", 0.5988, 0.2931, 0.5087], ["Lu", 0.6901, 0.5731, 0.0795], ["Lu", 0.4222, 0.3722, 0.0732], ["O", 0.8509, 0.8825, 0.1825]]}, "run_times": ["r²SCAN and HSE06 on the channel's crystal in our DFT code (4 atoms): 11 s on 16 vCPUs (Intel Xeon).", "melt, quench and vibrations of the glass with PET-MAD, 6 runs (100 atoms): 802 to 2,459 s each on 4 vCPUs (AMD EPYC, Intel Xeon).", "r²SCAN relaxation of the glass in our DFT code, 6 runs (100 atoms): 133 to 965 s each on 16 vCPUs (AMD EPYC, Intel Xeon).", "levels of the glass in our DFT code, once with HSE06 and twice with dielectric-dependent PBE0, 6 runs (100 atoms): 491 to 914 s each on 16 vCPUs (AMD EPYC).", "melt and quench of the insulator on the channel with PET-MAD, 10 runs (285 atoms): 1,176 to 3,725 s each on 16 vCPUs (AMD EPYC, Intel Xeon).", "r²SCAN relaxation of the stack in our DFT code, 10 runs (375 atoms): 430 to 641 s each on 16 vCPUs (AMD EPYC, Intel Xeon)."]}